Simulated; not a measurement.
{"formula": "EuGaSn", "space_group": "P6_3/mmc", "property": "altermagnetism and spin splitting", "method": {"name": "r²SCAN", "program": "dft", "known_error": "Its classing of a given order agreed with a second analysis for all 137 antiferromagnets in our tests, so it is as sure as the calculated order and structure."}, "notes": ["The values leave out spin–orbit coupling.", "The remaining notes are on the crystal's structure and ground state.", "r²SCAN puts Eu's filled 4f levels too high, which narrows the gap of a compound of divalent Eu or closes it, and its volume can be 5% too small.", "A non-collinear magnetic order, of which none was calculated, may be lower.", "r²SCAN can choose the wrong magnetic order in a metal."], "caution": "Some of these results are doubtful; see the notes after them.", "values": {"is_altermagnet": false, "largest_spin_moment_within_a_sphere_μB": 6.92, "best_other_order_less_best_altermagnet_meV_per_magnetic_atom": -4.0}, "structure": {"cell": {"a": 4.517, "c": 18.171}, "sites": [["Eu", "2a", 0, 0, 0], ["Eu", "2b", 0, 0, 0.25], ["Ga", "4f", "1/3", "2/3", 0.1624], ["Sn", "4f", "1/3", "2/3", 0.6155]], "relaxed_in": "r²SCAN", "starting_structure": "a measured one from the Crystallography Open Database"}, "ground_state": {"method": "r²SCAN", "program": "dft", "energy_above_hull_meV_per_atom": 0, "magnetic_order": "antiferromagnetic", "kind_of_order_is_decided_in_this_method": false}, "notes_on_the_results": {"notes": ["In the calculated order, spins are opposed in 2/3 of the Eu1–Eu1 pairs at 4.52 Å and in 2/3 of the Eu2–Eu2 pairs at 4.52 Å. An element's sites are numbered as they come in the structure. The real crystal's pattern can be another.", "It isn't an altermagnet, since a translation takes one spin's atoms to the other's, which makes the two spins' bands the same at every k-point. Of the orders that were searched, the best altermagnet lies within 4 meV per Eu of it, which is too close to rank.", "The remaining notes are on the crystal's structure and ground state.", "The magnetic order is undecided, since the lowest states are too close to rank with confidence.", "Spin–orbit coupling takes the ground state's density of states at the Fermi level from 0.22 to 0.34 per eV per atom."]}}